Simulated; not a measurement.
{"material": "amorphous Ga₀.₈Ge₀.₂O₁.₆ on Si", "family": "amorphous insulators on silicon, germanium and other cubic channels", "design": {"channel": "Si", "host": "Ga", "guest": "Ge", "share": 0.2, "nitrogen": 0}, "what": "one periodic stack of amorphous Ga₀.₈Ge₀.₂O₁.₆ and Si(001), with two interfaces", "formula": "Ga40Ge10O96Si88", "method": "A stack is periodic, with two abrupt interfaces on Si(001), and has no native oxide, interlayer, hydrogen or fixed charge. The insulator has just enough extra anions to take the electrons of the faces' cut bonds. The insulator was melted and quenched between the faces by the learned potential PET-MAD, with every mass set to 25 u, under restraints that keep the channel whole, its back bonds free of anions, the anions apart and the film unpolarised. Then r²SCAN relaxed it for up to about eight steps at one k-point, with the channel's inner planes held, and lined up the two sides by the potentials at their atoms. The insulator's edges are medians over 6 cells of the glass alone, which PET-MAD quenched and r²SCAN relaxed. They are from PBE0 with 1/ε∞ of exact exchange, in one snapshot of PET-MAD's zero-point and 300 K vibrations. The channel's edges are HSE06's at r²SCAN's lattice, with the valence edge raised as spin–orbit coupling raises r²SCAN's. The code is our DFT code, but for the channel's lattice and spin–orbit shift and the glass's ε∞, which are VASP's.", "check_against_measurements": {"summary": "This method failed its check, against internal photoemission from one group on 12 channels and photoemission from seven groups on silicon. Between channels, a change in the insulator's conduction edge over the channel's valence edge was 0.68 eV off (root mean square), where 0.5 was allowed and predicting no change gives 0.70. A change of insulator was 0.69 eV off for electrons, against 0.64, and 0.87 for holes, against 0.92. Without silica, both were about twice as far off as predicting no change. Against internal photoemission, the conduction edges of insulators other than silica lay 0.5 eV too low on silicon, on average, and 0.5 eV too high on germanium. Barriers for holes were 0.7 eV too high on average, and Al₂O₃'s and HfO₂'s on silicon 0.9 to 2.3 eV too high. Nine of the alloy channels weren't compared, SiGe among them. The channel's gap, which the barrier for electrons subtracts, is unchecked, as are the density, the permittivity and the bonds.", "properties": {}}, "caveats": ["The potential feels no long-range field, and it sets where the ions near the interface end up, and so the interface's dipole. Melting eight pairs again in r²SCAN moved their mean barriers by up to 0.7 eV, and the standard errors leave that out.", "A stack has a gap if r²SCAN gives it over 0.3 eV at its one k-point. The others are averaged in, and the mean is unsound if they are the majority.", "By our own rule, a cell is partly crystallised if its cations' strongest Bragg peak is over half a perfect crystal's. Glassy ones have 0.15 to 0.4 of it, and some lie between.", "The hybrid's gaps of these glasses can miss those of real films by about 2 eV either way. Silica's is 9.9 eV against a measured 8.9 (Afanas'ev and Stesmans, 2000)."], "this_stack": {"electron_barrier_ev": null, "hole_barrier_ev": null, "r2scan_gap_at_one_k_point_ev": 0.257}, "mean_of_all_stacks": {"electron_barrier_ev": null, "hole_barrier_ev": null, "percent_with_a_gap": 30.0}, "partly_crystallised": false, "strongest_bragg_peak_of_the_cations": 0.203, "mean_atom_of_the_channel_faces": {"bonds_to_insulator_anions": 2.0, "bonds_to_insulator_cations": 0.0, "bonds_along_the_face": 0.0, "share_with_under_four_bonds": 0.0}, "largest_force_left_ev_angstrom": 0.113, "quench_ps": 14.4, "structure_from_learned_potential": {"lattice_angstrom": [[10.88, 0.0, 0.0], [0.0, 10.88, 0.0], [0.0, 0.0, 32.429]], "sites_fractional": [["Si", 0.019, 0.0264, 0.4164], ["Si", 0.2295, 0.2333, 0.4227], ["Si", 0.0161, 0.5127, 0.4199], ["Si", 0.2218, 0.7226, 0.4203], ["Si", 0.5277, 0.0051, 0.4255], ["Si", 0.7363, 0.2148, 0.4234], ["Si", 0.5196, 0.5346, 0.4259], ["Si", 0.7494, 0.7227, 0.4236], ["Si", 0.129, 0.3749, 0.3779], ["Si", 0.3793, 0.1193, 0.3832], ["Si", 0.1227, 0.8717, 0.3781], ["Si", 0.3766, 0.6267, 0.3789], ["Si", 0.625, 0.375, 0.3853], ["Si", 0.8744, 0.127, 0.375], ["Si", 0.6352, 0.8684, 0.3808], ["Si", 0.8769, 0.6184, 0.3764], ["Si", 0.0011, 0.2541, 0.3352], ["Si", 0.2529, 0.9992, 0.3376], ["Si", 0.9975, 0.7498, 0.3355], ["Si", 0.2535, 0.5004, 0.3361], ["Si", 0.5001, 0.2507, 0.3395], ["Si", 0.7496, 0.9968, 0.3358], ["Si", 0.5018, 0.753, 0.3371], ["Si", 0.7464, 0.4935, 0.3374], ["Si", 0.125, 0.125, 0.2935], ["Si", 0.375, 0.375, 0.2935], ["Si", 0.125, 0.625, 0.2935], ["Si", 0.375, 0.875, 0.2935], ["Si", 0.625, 0.125, 0.2935], ["Si", 0.875, 0.375, 0.2935], ["Si", 0.625, 0.625, 0.2935], ["Si", 0.875, 0.875, 0.2935], ["Si", 0.0, 0.0, 0.2516], ["Si", 0.25, 0.25, 0.2516], ["Si", 0.0, 0.5, 0.2516], ["Si", 0.25, 0.75, 0.2516], ["Si", 0.5, 0.0, 0.2516], ["Si", 0.75, 0.25, 0.2516], ["Si", 0.5, 0.5, 0.2516], ["Si", 0.75, 0.75, 0.2516], ["Si", 0.125, 0.375, 0.2097], ["Si", 0.375, 0.125, 0.2097], ["Si", 0.125, 0.875, 0.2097], ["Si", 0.375, 0.625, 0.2097], ["Si", 0.625, 0.375, 0.2097], ["Si", 0.875, 0.125, 0.2097], ["Si", 0.625, 0.875, 0.2097], ["Si", 0.875, 0.625, 0.2097], ["Si", 0.0, 0.25, 0.1677], ["Si", 0.25, 0.0, 0.1677], ["Si", 0.0, 0.75, 0.1677], ["Si", 0.25, 0.5, 0.1677], ["Si", 0.5, 0.25, 0.1677], ["Si", 0.75, 0.0, 0.1677], ["Si", 0.5, 0.75, 0.1677], ["Si", 0.75, 0.5, 0.1677], ["Si", 0.125, 0.125, 0.1258], ["Si", 0.375, 0.375, 0.1258], ["Si", 0.125, 0.625, 0.1258], ["Si", 0.375, 0.875, 0.1258], ["Si", 0.625, 0.125, 0.1258], ["Si", 0.875, 0.375, 0.1258], ["Si", 0.625, 0.625, 0.1258], ["Si", 0.875, 0.875, 0.1258], ["Si", 0.0083, 0.9936, 0.0844], ["Si", 0.2512, 0.25, 0.0819], ["Si", 0.9993, 0.5054, 0.0848], ["Si", 0.25, 0.7471, 0.0842], ["Si", 0.4981, 0.0047, 0.082], ["Si", 0.7498, 0.2471, 0.0833], ["Si", 0.5055, 0.4977, 0.0831], ["Si", 0.7473, 0.7486, 0.0833], ["Si", 0.1318, 0.3922, 0.0435], ["Si", 0.3744, 0.1266, 0.0363], ["Si", 0.1232, 0.8623, 0.0401], ["Si", 0.383, 0.6304, 0.0436], ["Si", 0.624, 0.3681, 0.0392], ["Si", 0.8868, 0.1229, 0.0449], ["Si", 0.6236, 0.8754, 0.0415], ["Si", 0.8733, 0.6233, 0.0415], ["Si", 0.9952, 0.2738, 0.0064], ["Si", 0.2677, 0.9675, 0.9994], ["Si", 0.9694, 0.7645, 0.9958], ["Si", 0.2735, 0.5021, 0.9994], ["Si", 0.473, 0.2815, 0.9921], ["Si", 0.774, 0.9834, 0.0047], ["Si", 0.4825, 0.7684, 0.9977], ["Si", 0.7793, 0.4689, 0.001], ["Ga", 0.2724, 0.5675, 0.9037], ["O", 0.0659, 0.6915, 0.7251], ["O", 0.9779, 0.4492, 0.8102], ["O", 0.1516, 0.3889, 0.5527], ["Ge", 0.7842, 0.202, 0.5206], ["Ga", 0.7053, 0.6816, 0.6486], ["O", 0.4118, 0.7868, 0.628], ["O", 0.1106, 0.8467, 0.6678], ["Ga", 0.7171, 0.9385, 0.7646], ["O", 0.402, 0.9319, 0.8301], ["Ga", 0.6744, 0.6766, 0.5479], ["O", 0.7465, 0.3146, 0.8189], ["Ga", 0.6763, 0.1817, 0.8488], ["O", 0.0292, 0.0862, 0.6833], ["O", 0.6465, 0.6107, 0.5994], ["O", 0.8682, 0.5385, 0.8823], ["O", 0.2596, 0.107, 0.814], ["O", 0.5061, 0.2129, 0.8567], ["O", 0.1333, 0.11, 0.5272], ["O", 0.9484, 0.4471, 0.4575], ["Ga", 0.2102, 0.2719, 0.5206], ["Ge", 0.5892, 0.7172, 0.7413], ["Ga", 0.8988, 0.1386, 0.7095], ["Ga", 0.7982, 0.1169, 0.9233], ["O", 0.7712, 0.5859, 0.5142], ["O", 0.4952, 0.041, 0.6335], ["O", 0.0791, 0.234, 0.9672], ["O", 0.2738, 0.7795, 0.4626], ["O", 0.2336, 0.56, 0.7842], ["O", 0.3124, 0.9014, 0.5367], ["O", 0.0056, 0.7041, 0.9522], ["O", 0.5405, 0.7018, 0.9581], ["O", 0.9593, 0.8976, 0.6096], ["O", 0.1916, 0.155, 0.8931], ["O", 0.7566, 0.0698, 0.7306], ["Ga", 0.5479, 0.4665, 0.6101], ["O", 0.3768, 0.8709, 0.9857], ["O", 0.8578, 0.3054, 0.6844], ["Ga", 0.6098, 0.1653, 0.7432], ["O", 0.1917, 0.0039, 0.9582], ["Ge", 0.3362, 0.1211, 0.6536], ["O", 0.5805, 0.5501, 0.7427], ["O", 0.7469, 0.7672, 0.746], ["O", 0.2595, 0.887, 0.757], ["O", 0.101, 0.8769, 0.8352], ["O", 0.3391, 0.6146, 0.7157], ["Ga", 0.0049, 0.7428, 0.6359], ["O", 0.756, 0.2667, 0.8994], ["O", 0.5202, 0.7079, 0.5238], ["O", 0.1068, 0.4292, 0.7095], ["O", 0.8322, 0.7681, 0.4612], ["Ga", 0.1388, 0.4917, 0.8258], ["O", 0.4457, 0.5038, 0.4673], ["O", 0.6269, 0.0879, 0.7996], ["O", 0.4445, 0.1217, 0.7545], ["O", 0.3528, 0.1945, 0.5464], ["O", 0.9973, 0.1772, 0.8365], ["Ga", 0.4443, 0.1062, 0.8146], ["O", 0.9509, 0.2568, 0.7523], ["O", 0.0022, 0.5936, 0.5265], ["O", 0.7412, 0.5182, 0.9563], ["O", 0.4868, 0.4475, 0.5519], ["Ga", 0.417, 0.6518, 0.6633], ["O", 0.7033, 0.5615, 0.8132], ["O", 0.327, 0.4157, 0.8957], ["O", 0.8063, 0.2308, 0.4668], ["Ge", 0.0968, 0.1097, 0.9333], ["O", 0.2637, 0.6322, 0.5354], ["Ga", 0.399, 0.9662, 0.733], ["Ga", 0.4698, 0.3392, 0.8964], ["Ga", 0.7997, 0.9407, 0.5886], ["O", 0.1242, 0.593, 0.8739], ["O", 0.8581, 0.0612, 0.5368], ["Ga", 0.1179, 0.8598, 0.7239], ["O", 0.6717, 0.4801, 0.6592], ["O", 0.794, 0.8021, 0.552], ["O", 0.6266, 0.116, 0.4314], ["Ga", 0.0031, 0.0085, 0.5117], ["Ge", 0.9645, 0.8451, 0.808], ["O", 0.4109, 0.5103, 0.6368], ["Ga", 0.5043, 0.2755, 0.5506], ["Ge", 0.1557, 0.2014, 0.8429], ["O", 0.6151, 0.7718, 0.8703], ["O", 0.5136, 0.259, 0.9452], ["O", 0.5704, 0.7093, 0.6862], ["O", 0.8591, 0.33, 0.5407], ["Ge", 0.6322, 0.4453, 0.7856], ["O", 0.1186, 0.618, 0.4332], ["O", 0.8817, 0.3612, 0.9905], ["O", 0.3689, 0.3894, 0.9908], ["Ge", 0.699, 0.3598, 0.6906], ["Ga", 0.5486, 0.6421, 0.9063], ["Ga", 0.8936, 0.6768, 0.7299], ["O", 0.0881, 0.6216, 0.6118], ["O", 0.9527, 0.0534, 0.9234], ["Ga", 0.9017, 0.7299, 0.5124], ["Ga", 0.7494, 0.4358, 0.9072], ["Ga", 0.0732, 0.9923, 0.6394], ["O", 0.8558, 0.5091, 0.7338], ["O", 0.6713, 0.3318, 0.7455], ["Ga", 0.8927, 0.4669, 0.5108], ["O", 0.9559, 0.9914, 0.4589], ["O", 0.4772, 0.7031, 0.7876], ["Ga", 0.9124, 0.2906, 0.8076], ["Ga", 0.1795, 0.57, 0.7281], ["O", 0.8679, 0.8742, 0.9889], ["O", 0.567, 0.293, 0.6042], ["O", 0.2379, 0.5796, 0.9589], ["O", 0.56, 0.9287, 0.5635], ["Ga", 0.4677, 0.778, 0.8389], ["O", 0.2054, 0.3416, 0.8268], ["O", 0.6261, 0.1888, 0.5263], ["O", 0.3179, 0.9884, 0.6862], ["O", 0.811, 0.9142, 0.8118], ["O", 0.2585, 0.29, 0.4673], ["Ga", 0.1294, 0.55, 0.5632], ["O", 0.8987, 0.787, 0.8689], ["O", 0.6166, 0.2196, 0.6835], ["O", 0.6319, 0.6324, 0.4347], ["O", 0.6835, 0.847, 0.6284], ["O", 0.7203, 0.036, 0.8795], ["O", 0.8658, 0.6958, 0.6697], ["O", 0.5872, 0.4791, 0.8933], ["O", 0.0465, 0.8407, 0.5204], ["Ga", 0.8627, 0.5683, 0.8248], ["Ga", 0.2362, 0.9369, 0.8111], ["O", 0.9899, 0.912, 0.7575], ["Ga", 0.264, 0.0499, 0.5587], ["O", 0.127, 0.125, 0.4277], ["Ga", 0.6261, 0.1525, 0.6289], ["Ga", 0.4759, 0.8747, 0.5186], ["Ga", 0.7528, 0.8748, 0.8653], ["O", 0.217, 0.0456, 0.6132], ["Ge", 0.5283, 0.8875, 0.615], ["Ga", 0.4043, 0.5512, 0.7701], ["Ge", 0.9577, 0.3925, 0.7202], ["Ga", 0.9783, 0.6645, 0.8993], ["O", 0.4774, 0.4203, 0.7987], ["O", 0.4935, 0.9457, 0.4689], ["O", 0.3959, 0.6752, 0.88], ["O", 0.9385, 0.689, 0.7937], ["O", 0.7685, 0.0848, 0.6159], ["O", 0.7153, 0.0627, 0.968], ["Ga", 0.206, 0.7817, 0.5141], ["O", 0.553, 0.8889, 0.7454], ["Ga", 0.4182, 0.5682, 0.5188]]}, "structure_after_r2scan": {"lattice_angstrom": [[10.88, 0.0, 0.0], [0.0, 10.88, 0.0], [0.0, 0.0, 32.429]], "sites_fractional": [["Si", 0.0136, 0.0288, 0.4158], ["Si", 0.2241, 0.2344, 0.4224], ["Si", 0.0107, 0.5156, 0.4199], ["Si", 0.2161, 0.7257, 0.4199], ["Si", 0.522, 0.0082, 0.4242], ["Si", 0.7309, 0.2171, 0.4226], ["Si", 0.5133, 0.5379, 0.4253], ["Si", 0.7433, 0.7247, 0.4223], ["Si", 0.1245, 0.3769, 0.3777], ["Si", 0.3753, 0.1222, 0.3822], ["Si", 0.1184, 0.8741, 0.3776], ["Si", 0.372, 0.6301, 0.3786], ["Si", 0.6203, 0.3768, 0.385], ["Si", 0.8705, 0.1302, 0.3744], ["Si", 0.6305, 0.8708, 0.3798], ["Si", 0.8728, 0.6201, 0.3755], ["Si", 0.0004, 0.2539, 0.3353], ["Si", 0.2511, 0.9991, 0.3377], ["Si", 0.9967, 0.7493, 0.3355], ["Si", 0.252, 0.5004, 0.3365], ["Si", 0.4992, 0.2507, 0.3394], ["Si", 0.7487, 0.9969, 0.3359], ["Si", 0.5004, 0.7524, 0.337], ["Si", 0.7443, 0.4929, 0.3374], ["Si", 0.125, 0.125, 0.2935], ["Si", 0.375, 0.375, 0.2935], ["Si", 0.125, 0.625, 0.2935], ["Si", 0.375, 0.875, 0.2935], ["Si", 0.625, 0.125, 0.2935], ["Si", 0.875, 0.375, 0.2935], ["Si", 0.625, 0.625, 0.2935], ["Si", 0.875, 0.875, 0.2935], ["Si", 0.0, 0.0, 0.2516], ["Si", 0.25, 0.25, 0.2516], ["Si", 0.0, 0.5, 0.2516], ["Si", 0.25, 0.75, 0.2516], ["Si", 0.5, 0.0, 0.2516], ["Si", 0.75, 0.25, 0.2516], ["Si", 0.5, 0.5, 0.2516], ["Si", 0.75, 0.75, 0.2516], ["Si", 0.125, 0.375, 0.2097], ["Si", 0.375, 0.125, 0.2097], ["Si", 0.125, 0.875, 0.2097], ["Si", 0.375, 0.625, 0.2097], ["Si", 0.625, 0.375, 0.2097], ["Si", 0.875, 0.125, 0.2097], ["Si", 0.625, 0.875, 0.2097], ["Si", 0.875, 0.625, 0.2097], ["Si", 0.0, 0.25, 0.1677], ["Si", 0.25, 0.0, 0.1677], ["Si", 0.0, 0.75, 0.1677], ["Si", 0.25, 0.5, 0.1677], ["Si", 0.5, 0.25, 0.1677], ["Si", 0.75, 0.0, 0.1677], ["Si", 0.5, 0.75, 0.1677], ["Si", 0.75, 0.5, 0.1677], ["Si", 0.125, 0.125, 0.1258], ["Si", 0.375, 0.375, 0.1258], ["Si", 0.125, 0.625, 0.1258], ["Si", 0.375, 0.875, 0.1258], ["Si", 0.625, 0.125, 0.1258], ["Si", 0.875, 0.375, 0.1258], ["Si", 0.625, 0.625, 0.1258], ["Si", 0.875, 0.875, 0.1258], ["Si", 0.0086, 0.9935, 0.0842], ["Si", 0.2516, 0.2496, 0.0822], ["Si", 0.9997, 0.5055, 0.0848], ["Si", 0.2494, 0.7473, 0.0838], ["Si", 0.4985, 0.004, 0.082], ["Si", 0.7502, 0.2469, 0.0832], ["Si", 0.5054, 0.4975, 0.083], ["Si", 0.7476, 0.7486, 0.0833], ["Si", 0.1323, 0.3913, 0.0437], ["Si", 0.374, 0.1259, 0.036], ["Si", 0.1229, 0.8628, 0.039], ["Si", 0.3827, 0.6298, 0.043], ["Si", 0.6247, 0.3684, 0.0386], ["Si", 0.8875, 0.123, 0.0447], ["Si", 0.6246, 0.8759, 0.0411], ["Si", 0.8739, 0.624, 0.041], ["Si", 0.9944, 0.275, 0.0068], ["Si", 0.2691, 0.9673, 0.9991], ["Si", 0.9694, 0.7644, 0.9953], ["Si", 0.2745, 0.4982, 0.9998], ["Si", 0.474, 0.2789, 0.993], ["Si", 0.7766, 0.9831, 0.0049], ["Si", 0.4828, 0.7689, 0.9984], ["Si", 0.7801, 0.4698, 0.0012], ["Ga", 0.2726, 0.5587, 0.9038], ["O", 0.0509, 0.6927, 0.7225], ["O", 0.9753, 0.4377, 0.8091], ["O", 0.1358, 0.3967, 0.5507], ["Ge", 0.7693, 0.2093, 0.5198], ["Ga", 0.69, 0.6884, 0.647], ["O", 0.3933, 0.7939, 0.6263], ["O", 0.0937, 0.8524, 0.6678], ["Ga", 0.708, 0.943, 0.7672], ["O", 0.4007, 0.9222, 0.8303], ["Ga", 0.6588, 0.6817, 0.5465], ["O", 0.7591, 0.2769, 0.8153], ["Ga", 0.6806, 0.1726, 0.8499], ["O", 0.0125, 0.0953, 0.6798], ["O", 0.6328, 0.6149, 0.5981], ["O", 0.8655, 0.5361, 0.881], ["O", 0.2654, 0.0985, 0.8159], ["O", 0.5102, 0.21, 0.8558], ["O", 0.1166, 0.1175, 0.5268], ["O", 0.9415, 0.453, 0.4577], ["Ga", 0.1953, 0.2776, 0.5198], ["Ge", 0.5768, 0.7296, 0.7385], ["Ga", 0.8861, 0.1416, 0.7089], ["Ga", 0.8032, 0.1173, 0.9243], ["O", 0.7562, 0.592, 0.5129], ["O", 0.4784, 0.045, 0.6347], ["O", 0.0793, 0.236, 0.9674], ["O", 0.2641, 0.7836, 0.4627], ["O", 0.214, 0.5651, 0.7825], ["O", 0.295, 0.9094, 0.5349], ["O", 0.0048, 0.7037, 0.9512], ["O", 0.5411, 0.7024, 0.9583], ["O", 0.9418, 0.9012, 0.609], ["O", 0.1961, 0.1677, 0.8944], ["O", 0.7473, 0.0717, 0.7312], ["Ga", 0.5335, 0.4707, 0.6093], ["O", 0.3773, 0.8702, 0.9848], ["O", 0.8431, 0.3087, 0.6846], ["Ga", 0.603, 0.1665, 0.7442], ["O", 0.1979, 0.005, 0.9566], ["Ge", 0.3165, 0.1291, 0.6529], ["O", 0.582, 0.5639, 0.7381], ["O", 0.7346, 0.7752, 0.7452], ["O", 0.2517, 0.8879, 0.7564], ["O", 0.1017, 0.8598, 0.8334], ["O", 0.3226, 0.6206, 0.714], ["Ga", 0.9881, 0.7475, 0.6364], ["O", 0.7584, 0.2652, 0.8996], ["O", 0.5043, 0.7149, 0.5231], ["O", 0.0929, 0.4315, 0.7064], ["O", 0.8267, 0.7711, 0.4596], ["Ga", 0.1343, 0.4852, 0.8258], ["O", 0.4373, 0.5105, 0.4667], ["O", 0.6196, 0.0716, 0.8001], ["O", 0.4394, 0.1254, 0.7557], ["O", 0.3372, 0.2004, 0.546], ["O", 0.0126, 0.159, 0.8326], ["Ga", 0.4453, 0.0973, 0.8164], ["O", 0.9494, 0.2542, 0.7498], ["O", 0.9868, 0.6012, 0.5266], ["O", 0.7439, 0.5211, 0.956], ["O", 0.4707, 0.4532, 0.5511], ["Ga", 0.4012, 0.6593, 0.6615], ["O", 0.6951, 0.5357, 0.8153], ["O", 0.3285, 0.4098, 0.891], ["O", 0.7991, 0.2365, 0.4663], ["Ge", 0.1014, 0.113, 0.9338], ["O", 0.2485, 0.6381, 0.5344], ["Ga", 0.3862, 0.9751, 0.7325], ["Ga", 0.4708, 0.333, 0.8977], ["Ga", 0.7839, 0.9468, 0.587], ["O", 0.1232, 0.5847, 0.8735], ["O", 0.842, 0.0672, 0.5356], ["Ga", 0.1075, 0.8603, 0.7242], ["O", 0.6559, 0.4806, 0.6579], ["O", 0.7753, 0.8104, 0.5497], ["O", 0.6235, 0.1162, 0.4307], ["Ga", 0.9877, 0.0154, 0.5109], ["Ge", 0.9576, 0.8355, 0.8097], ["O", 0.3962, 0.5174, 0.6355], ["Ga", 0.4887, 0.2812, 0.5494], ["Ge", 0.1642, 0.1993, 0.843], ["O", 0.6174, 0.7643, 0.8701], ["O", 0.5136, 0.2526, 0.9456], ["O", 0.5546, 0.7185, 0.6835], ["O", 0.8414, 0.3382, 0.5404], ["Ge", 0.6093, 0.4607, 0.7794], ["O", 0.1134, 0.6206, 0.4322], ["O", 0.8817, 0.3613, 0.9894], ["O", 0.3704, 0.3875, 0.9889], ["Ge", 0.6859, 0.3626, 0.6901], ["Ga", 0.5491, 0.6362, 0.9079], ["Ga", 0.8794, 0.6794, 0.7305], ["O", 0.0735, 0.6306, 0.6109], ["O", 0.959, 0.0582, 0.9204], ["Ga", 0.8878, 0.7369, 0.5119], ["Ga", 0.7494, 0.4326, 0.9085], ["Ga", 0.0573, 0.9955, 0.6384], ["O", 0.845, 0.5102, 0.7334], ["O", 0.655, 0.3366, 0.7454], ["Ga", 0.8786, 0.4737, 0.5102], ["O", 0.9455, 0.997, 0.4578], ["O", 0.4716, 0.7053, 0.7865], ["Ga", 0.9208, 0.2725, 0.8069], ["Ga", 0.1627, 0.5708, 0.7262], ["O", 0.8688, 0.8748, 0.9869], ["O", 0.5499, 0.2967, 0.6033], ["O", 0.2371, 0.5716, 0.9582], ["O", 0.5358, 0.9416, 0.5626], ["Ga", 0.4682, 0.7709, 0.8404], ["O", 0.205, 0.3372, 0.8221], ["O", 0.6104, 0.1992, 0.5235], ["O", 0.2955, 0.0032, 0.6879], ["O", 0.806, 0.9092, 0.8128], ["O", 0.2507, 0.2926, 0.467], ["Ga", 0.1148, 0.557, 0.5625], ["O", 0.901, 0.7848, 0.8682], ["O", 0.6062, 0.2209, 0.6836], ["O", 0.6271, 0.634, 0.4335], ["O", 0.6659, 0.8522, 0.6255], ["O", 0.7235, 0.0311, 0.8811], ["O", 0.8484, 0.6999, 0.6692], ["O", 0.5862, 0.4733, 0.8948], ["O", 0.0315, 0.8479, 0.5199], ["Ga", 0.8565, 0.552, 0.8235], ["Ga", 0.235, 0.9294, 0.8118], ["O", 0.9796, 0.904, 0.7586], ["Ga", 0.2483, 0.0566, 0.5578], ["O", 0.1236, 0.1248, 0.4273], ["Ga", 0.6079, 0.157, 0.6289], ["Ga", 0.4585, 0.8811, 0.5171], ["Ga", 0.753, 0.8707, 0.8668], ["O", 0.2005, 0.0501, 0.6123], ["Ge", 0.5102, 0.8948, 0.6137], ["Ga", 0.3808, 0.5663, 0.7685], ["Ge", 0.9461, 0.3931, 0.72], ["Ga", 0.9779, 0.6588, 0.899], ["O", 0.4564, 0.4324, 0.7921], ["O", 0.4831, 0.9492, 0.4674], ["O", 0.397, 0.6675, 0.8801], ["O", 0.9219, 0.6814, 0.793], ["O", 0.7486, 0.091, 0.6131], ["O", 0.7181, 0.0634, 0.968], ["Ga", 0.1901, 0.7877, 0.5133], ["O", 0.5394, 0.8952, 0.7423], ["Ga", 0.4031, 0.5745, 0.5178]]}, "definitions": "The barrier for holes is the channel's valence edge less the insulator's, and that for electrons is the insulator's conduction edge less the channel's. By our own rule, the glass's valence edge passes over one filled level for every 20 anions, which in oxides usually puts it 0.2 to 0.7 eV under the highest, and with nitrogen can put it further. Its conduction edge passes over up to as many empty levels that are spread over fewer than ten atoms.", "notes_on_the_results": {"why_null": "Most of this design's stacks have no gap, so charge can cross their interfaces and pin the line-up. The mean barriers are left null, as are those of each stack with no gap."}, "run_times": ["r²SCAN and HSE06 on the channel's crystal in our DFT code (8 atoms): 26 s on 16 vCPUs (Intel Xeon).", "melt, quench and vibrations of the glass with PET-MAD, 6 runs (117 atoms): 2,057 to 2,194 s each on 4 vCPUs (AMD EPYC).", "r²SCAN relaxation of the glass in our DFT code, 6 runs (117 atoms): 357 to 441 s each on 16 vCPUs (Intel Xeon).", "levels of the glass in our DFT code, once with HSE06 and twice with dielectric-dependent PBE0, 6 runs (117 atoms): 506 to 1,132 s each on 16 vCPUs (Intel Xeon).", "melt and quench of the insulator on the channel with PET-MAD, 10 runs (234 atoms): 721 to 1,698 s each on 16 vCPUs (AMD EPYC, Intel Xeon).", "r²SCAN relaxation of the stack in our DFT code, 10 runs (234 atoms): 121 to 409 s each on 16 vCPUs (AMD EPYC, Intel Xeon)."]}